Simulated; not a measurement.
{"series": "Ga on Sn's site in SnO2, at each charge, as a scatterer of heat", "what_changes": "the charge", "about": "These values are gathered from the members' own records, and the series may have further members that aren't given here. A pair of members is compared in the methods that have both. The methods disagree on it if two put it in opposite orders, each by more than any stated margin, and it's otherwise too close to tell if one is within that margin. Signs are counted likewise. A percentage is null where the mean size is within the margin. Agreement between methods doesn't show that they're right.", "quantities": [{"quantity": "the thermal resistivity that 1e20 defects per cm³ add at 300 K, in m K/kW", "methods_and_checks": ["Each value is from VASP's force constants in that method, our T-matrix for one defect, and phono3py's Boltzmann equation, with our own sum over the three lowest branches. HSE06 and PBEsol take part of their force constants from r²SCAN, so the three aren't independent. Scattering by free carriers is left out, and for dopants that give them the measured added resistivity is typically four times r²SCAN's. For other impurities r²SCAN's is typically off by a factor of 1.6, either way. Both missed our pass mark of 1.5. Defects nearly always lower the conductivity, so the tally of signs says little here."], "members": [{"member": "a charge of +1", "r²SCAN": 10.5, "HSE06": 10.3, "PBEsol": 12.2}, {"member": "a charge of −1", "r²SCAN": 1.87, "HSE06": 1.84, "PBEsol": 2.29}], "agreement": {"all methods": {"on_each_member's_sign": {"agree": 2, "disagree": 0}, "on_each_pair's_order": {"agree": 1, "disagree": 0}}, "HSE06 against r²SCAN": {"on_each_member's_sign": {"agree": 2, "disagree": 0}, "on_each_pair's_order": {"agree": 1, "disagree": 0}, "mean_difference": -0.115, "mean_absolute_difference_as_percent_of_the_mean_size": 1.9, "mean_absolute_difference_in_changes_between_members_as_percent_of_their_mean_size": 2.0}, "PBEsol against r²SCAN": {"on_each_member's_sign": {"agree": 2, "disagree": 0}, "on_each_pair's_order": {"agree": 1, "disagree": 0}, "mean_difference": 1.06, "mean_absolute_difference_as_percent_of_the_mean_size": 17.1, "mean_absolute_difference_in_changes_between_members_as_percent_of_their_mean_size": 14.8}}}, {"quantity": "the fall in the conductivity, as a mean over directions, at 300 K with 1e20 defects per cm³, in per cent", "methods_and_checks": ["Each value is from VASP's force constants in that method, our T-matrix for one defect, and phono3py's Boltzmann equation, with our own sum over the three lowest branches. HSE06 and PBEsol take part of their force constants from r²SCAN, so the three aren't independent. Scattering by free carriers is left out, and for dopants that give them the measured added resistivity is typically four times r²SCAN's. For other impurities r²SCAN's is typically off by a factor of 1.6, either way. Both missed our pass mark of 1.5. Defects nearly always lower the conductivity, so the tally of signs says little here."], "members": [{"member": "a charge of +1", "r²SCAN": 33.3, "HSE06": 33.1, "PBEsol": 32.0}, {"member": "a charge of −1", "r²SCAN": 8.1, "HSE06": 8.1, "PBEsol": 8.1}], "agreement": {"margin": 1.0, "all methods": {"on_each_member's_sign": {"agree": 2, "disagree": 0}, "on_each_pair's_order": {"agree": 1, "disagree": 0}}, "HSE06 against r²SCAN": {"on_each_member's_sign": {"agree": 2, "disagree": 0}, "on_each_pair's_order": {"agree": 1, "disagree": 0}, "mean_difference": -0.1, "mean_absolute_difference_as_percent_of_the_mean_size": 0.5, "mean_absolute_difference_in_changes_between_members_as_percent_of_their_mean_size": 0.8}, "PBEsol against r²SCAN": {"on_each_member's_sign": {"agree": 2, "disagree": 0}, "on_each_pair's_order": {"agree": 1, "disagree": 0}, "mean_difference": -0.65, "mean_absolute_difference_as_percent_of_the_mean_size": 3.1, "mean_absolute_difference_in_changes_between_members_as_percent_of_their_mean_size": 5.2}}}, {"quantity": "the guest's mean stiffness against being moved alone, as a change in per cent from that of the atom that it replaces", "methods_and_checks": ["Each value is from VASP's force constants in that method, our T-matrix for one defect, and phono3py's Boltzmann equation, with our own sum over the three lowest branches. HSE06 and PBEsol take part of their force constants from r²SCAN, so the three aren't independent. Scattering by free carriers is left out, and for dopants that give them the measured added resistivity is typically four times r²SCAN's. For other impurities r²SCAN's is typically off by a factor of 1.6, either way. Both missed our pass mark of 1.5."], "members": [{"member": "a charge of +1", "r²SCAN": -31.0, "HSE06": -31.0, "PBEsol": -30.0}, {"member": "a charge of −1", "r²SCAN": -47.0, "HSE06": -49.0, "PBEsol": -48.0}], "agreement": {"margin": 2.0, "all methods": {"on_each_member's_sign": {"agree": 2, "disagree": 0}, "on_each_pair's_order": {"agree": 1, "disagree": 0}}, "HSE06 against r²SCAN": {"on_each_member's_sign": {"agree": 2, "disagree": 0}, "on_each_pair's_order": {"agree": 1, "disagree": 0}, "mean_difference": -1.0, "mean_absolute_difference_as_percent_of_the_mean_size": 2.6, "mean_absolute_difference_in_changes_between_members_as_percent_of_their_mean_size": 12.5}, "PBEsol against r²SCAN": {"on_each_member's_sign": {"agree": 2, "disagree": 0}, "on_each_pair's_order": {"agree": 1, "disagree": 0}, "mean_difference": 0.0, "mean_absolute_difference_as_percent_of_the_mean_size": 2.6, "mean_absolute_difference_in_changes_between_members_as_percent_of_their_mean_size": 12.5}}}]}